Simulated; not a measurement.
{"formula": "CdCl2", "space_group": "R-3m", "property": "the gap in a hybrid whose exact exchange follows the crystal's screening at every distance", "method": {"name": "a range-separated dielectric-dependent hybrid, starting from the crystal as relaxed in r²SCAN+rVV10", "program": "dft", "run_in": "DD-RSH-CAM with spin–orbit coupling", "in_general": "DD-RSH-CAM (Chen et al., 2018, Phys. Rev. Materials 2, 073803) has full exact exchange at short range, and at long range a share 1/ε∞, by r²SCAN. Elements beyond Ni bring spin–orbit coupling, except beside some lanthanides. Zero-point motion is omitted. On 37 semiconductors without O or Cu, at measured cells, its mean error was 0.16 eV, and plain HSE06's 0.22. Many oxides' gaps are 0.5 to 1 eV too wide. The DFT code gives the permittivity, the screening and the levels. Our own scripts fit the range, and find the band edges, taking levels between the k-mesh's points from a like hybrid of shorter range."}, "structure": {"cell": {"a": 3.833, "c": 17.451}, "sites": [["Cd", "3a", 0, 0, 0], ["Cl", "6c", 0, 0, 0.2511]], "relaxed_in": "r²SCAN+rVV10", "starting_structure": "a measured one from the Crystallography Open Database"}, "values": {"band_gap_by_DD-RSH-CAM_in_eV": 6.58, "excess_of_the_least_direct_gap_over_the_band_gap_by_DD-RSH-CAM_in_eV": 0.16, "electronic_permittivity_by_r²SCAN": 3.28, "inverse_range_of_the_screening_in_Å⁻¹": 1.31}, "notes_on_the_results": {"notes": ["The DFT code calculated the crystal as relaxed in r²SCAN+rVV10, with no atom moved, and made its orbitals self-consistent in the dielectric-dependent hybrid DD-RSH-CAM. Here its share of exact exchange falls from 100% at short range to 30.5% at long range, and the rest is PBE's. The share is half way down when two electrons are 0.36 Å apart.", "The share at long range is the inverse of the electronic permittivity, which by perturbation theory in r²SCAN is 3.28, the mean of the principal values 2.93, 3.45 and 3.45.", "The inverse range, μ = 1.31 Å⁻¹, is fitted to the screening, as calculated at 298 wavevectors in the random-phase approximation on r²SCAN's bands.", "Band gap in DD-RSH-CAM, with spin–orbit coupling: 6.58 eV, indirect, from the zone-boundary point k = (0, 0.5, 1) to Γ. The least direct gap is 6.75 eV, at Γ. Without the coupling the band gap is 6.60 eV. Here k is in the reciprocal axes of the conventional cell."]}, "run_times": {"this_calculation": ["r²SCAN DFPT permittivity and Born charges with their ground state (3 atoms, 196 k-points, 256-point k-mesh for the field's response in a reduced basis): 68 s on 4 vCPUs (AMD EPYC).", "RPA@r²SCAN dielectric matrix at one q-point with its ground state (3 atoms, 2×2×2 k-mesh, 664 empty bands, 150 eV screening cutoff): 5 s on 4 vCPUs (AMD EPYC).", "DD-RSH-CAM single point (3 atoms, 108 k-points): 8 s on 16 vCPUs (AMD EPYC).", "DD-RSH-CAM's screened stand-in single point with band energies (3 atoms, 108 k-points, bands at 3 k-points): 8 s on 16 vCPUs (AMD EPYC).", "r²SCAN+SOC single point with band energies (3 atoms, 108 k-points, with a search for the band edges over many further k-points): 45 s on 4 vCPUs (AMD EPYC).", "DD-RSH-CAM+SOC single point (3 atoms, 108 k-points): 40 s on 16 vCPUs (Intel Xeon).", "Together these used 23 vCPU-minutes."]}}